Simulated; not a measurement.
{"formula": "EuTaO4", "space_group": "P2/c", "property": "electronic permittivity and Born charges", "method": {"name": "HSE06 perturbation theory, with the ions held, on the structure from r²SCAN, in its magnetic order", "program": "dft", "known_error": "In our tests of HSE06 on 15 magnetic insulators, beside four in which it gave no value or didn't finish, the electronic permittivity was typically 6% from the measured one, and no crystal's mean error was much over 10%, except in two compounds of Eu, whose values were 20 and 51% too high."}, "notes": ["The indices and the reflectance, at normal incidence, hold well below the gap and above the vibrations, and the polarisability is by Clausius and Mossotti's relation. A single permittivity is a mean over directions, and the single index and the reflectance follow from the mean electronic permittivity. The principal indices are listed lowest first, and the birefringence is their spread.", "Tensors have x along a and y in the plane of a and b, and a Born tensor is that of the atom at its site's listed position, with a row for each direction of the field. An element's sites are numbered in the structure's order.", "The structure's stability wasn't tested in HSE06.", "The values leave out spin–orbit coupling.", "The remaining notes are on the crystal's structure and ground state.", "r²SCAN puts Eu's filled 4f levels too high, which narrows the gap of a compound of divalent Eu or closes it, and its volume can be 5% too small. It also binds trivalent Eu too weakly, by about 0.6 eV for each Eu atom beyond its usual error, in our test against measurement.", "Beside the open 4f shell of trivalent Ce, Eu or Yb, the gap in r²SCAN usually opens at the 4f levels, and was 4 to 8 times too narrow in our tests on five oxides.", "With spin–orbit coupling a gap in r²SCAN is usually too narrow, so it needn't be nearer the real one than the gap without.", "r²SCAN can choose the wrong magnetic order, or give one to a crystal that really has none."], "caution": "Some of these results are doubtful; see the notes after them.", "values": {"electronic_permittivity": 4.24, "refractive_index": 2.06, "principal_refractive_indices": [2.018, 2.037, 2.124], "birefringence": 0.107, "reflectance_below_the_gap": 0.12, "electronic_polarisability_Å3_per_formula_unit": 9.45, "electronic_permittivity_tensor": [[4.41, 0, 0.19], [0, 4.15, 0], [0.19, 0, 4.18]], "born_charges_e": [{"site": "Eu", "mean": 4.25, "tensor": [[4.63, 0, 0.18], [0, 3.96, 0], [0.19, 0, 4.16]]}, {"site": "Ta", "mean": 5.63, "tensor": [[5.85, 0, 0.47], [0, 5.59, 0], [0.56, 0, 5.46]]}, {"site": "O1", "mean": -2.49, "tensor": [[-2.64, -1.16, -0.9], [-1.18, -2.64, -0.3], [-0.98, -0.34, -2.19]]}, {"site": "O2", "mean": -2.45, "tensor": [[-2.6, 0.1, 0.58], [0.04, -2.13, -0.52], [0.61, -0.48, -2.62]]}]}, "structure": {"cell": {"a": 5.193, "b": 5.51, "c": 5.362, "beta": 96.54}, "sites": [["Eu", "2e", 0, 0.2358, 0.25], ["Ta", "2f", 0.5, 0.6925, 0.25], ["O", "4g", 0.2563, 0.0855, 0.6035], ["O", "4g", 0.2722, 0.4391, 0.9913]], "relaxed_in": "r²SCAN", "starting_structure": "a calculated one from the Materials Project"}, "ground_state": {"method": "r²SCAN", "program": "dft", "energy_above_hull_meV_per_atom": 0, "magnetic_order": "antiferromagnetic", "kind_of_order_is_decided_in_this_method": false}, "notes_on_the_results": {"notes": ["Where the gap without exact exchange is narrow or closed, as it is here, HSE06's electronic permittivity can be far off.", "The remaining notes are on the crystal's structure and ground state.", "Its Eu has a moment of about 6 μB, which marks it as trivalent, or nearly so. The real trivalent ion has no moment in its ground state, since its orbital moment, which is left out here, cancels its spin. r²SCAN also puts its one empty majority-spin 4f level at or just above the Fermi level, which closes any real gap or makes it far too narrow.", "The magnetic order is undecided, since the lowest states are too close to rank with confidence.", "The gap depends on the order: in r²SCAN and on the same k-points, another state, with a net moment of 6.0 μB per formula unit, has a gap that is 0.19 eV narrower."]}, "run_times": {"this_property": ["HSE06 single point (12 atoms, 54 k-points, spin-polarised): 37 s on 16 vCPUs (AMD EPYC).", "HSE06 DFPT permittivity and Born charges with their ground state (12 atoms, 54 k-points, further k-points of its own for the field's response, spin-polarised): 6.5 min on 32 vCPUs (Intel Xeon).", "Together these used 3.6 vCPU-hours."]}}